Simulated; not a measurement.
{"formula": "CaV2O6", "space_group": "C2/m", "property": "core-level binding energy in X-ray photoemission", "of": {"line": "V 2p3/2"}, "method": {"name": "HSE06 without the valence electrons' spin–orbit coupling, with a core electron taken out of one atom in a supercell of 54 atoms, and the valence electrons relaxed (ΔSCF)", "program": "dft", "known_error": "In our tests without moments, this calculation in HSE06 put 15 measured lines of elements past Ti too low by 0.4 to 2.8 eV, so only differences between one element's crystals should be set against measurements."}, "notes": ["The hole leaves the supercell charged. The DFT code adds 0.61 eV for its periodic images, with the electrons' permittivity of 3.3 to 4.3 that it gives in r²SCAN.", "Counted from the valence band's top, an energy tells as much of that top as of the atom's charge, and a spectrum that is counted from the Fermi level would lie higher.", "The energies are the calculation's own, with no measured line to set their scale. In the supercell, the DFT code's search for a lower state of the electrons was off. Satellites, vibrations and surfaces are left out.", "The remaining notes are on the crystal's structure and ground state.", "In our tests on thirteen oxides of pentavalent V, the gap in r²SCAN was from 13% narrower than the measured one to 30% wider, and more often wider."], "caution": "The crystal's structure or ground state is in some doubt; see the notes after the results.", "values": {"binding_energy_from_the_valence_band_top_eV": 514.11, "counted_from": "the valence band's top"}, "structure": {"cell": {"a": 10.114, "b": 3.636, "c": 7.131, "beta": 103.5}, "sites": [["Ca", "2a", 0, 0, 0], ["V", "4i", 0.2362, 0, 0.6712], ["O", "4i", 0.0902, 0, 0.7284], ["O", "4i", 0.246, 0, 0.3964], ["O", "4i", 0.3601, 0, 0.874]], "relaxed_in": "r²SCAN", "starting_structure": "a calculated one from the Materials Project"}, "ground_state": {"method": "r²SCAN", "program": "dft", "energy_above_hull_meV_per_atom": 0, "magnetic_order": "none"}, "notes_on_the_results": {"notes": ["The same calculation in plain r²SCAN gives 517.29 eV. Part of that difference is the core's own, and alike in all of the element's crystals.", "The remaining notes are on the crystal's structure and ground state.", "Only estimates put some other structures of this formula higher, so one may still be lower. They rest partly on stored DFT results in the DFT code's r²SCAN and the DFT code's r²SCAN+rVV10, shifted by a fit to the scale of the DFT code's r²SCAN, and partly on a structure that a learned potential relaxed, and DFT didn't."]}, "run_times": {"this_property": ["HSE06 single point (9 atoms, 60 k-points): 11 s on 16 vCPUs (AMD EPYC).", "r²SCAN DFPT permittivity and Born charges with their ground state (9 atoms, 100 k-points, 100-point k-mesh for the density and further k-points of its own for the field's response): 9 s on 16 vCPUs (AMD EPYC).", "pydefect, image-charge correction: 2 s on 4 vCPUs (AMD EPYC).", "HSE06 ΔSCF core-level binding energy from a ground state and a spin-polarised core-hole run (54 atoms, 9 k-points): 32 min on 16 vCPUs (AMD EPYC).", "r²SCAN single point (9 atoms, 54 k-points): 8 s on 4 vCPUs (AMD EPYC).", "r²SCAN ΔSCF core-level binding energy from a ground state and a spin-polarised core-hole run (54 atoms, 9 k-points): 87 s on 16 vCPUs (AMD EPYC).", "Together these used 9.1 vCPU-hours."]}}